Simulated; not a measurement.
{"formula": "SnS", "space_group": "P3m1", "property": "electric field gradients and quadrupole couplings", "method": {"name": "r²SCAN+rVV10", "program": "dft", "known_error": "In our tests on 74 crystals, 83 quadrupole couplings of various elements lay typically 10% from the measured ones, and within 25% four times in five, though small ones can be far off."}, "notes": ["The gradients are for atoms at rest. Vzz is the tensor's principal value of largest size. A coupling is the size of eQVzz/h, for the isotope's tabulated quadrupole moment Q (Stone, IAEA, INDC(NDS)-0833, 2021).", "Spin–orbit coupling is left out, which can move the gradients at and beside Sn. In our tests it moved some heavy elements' by next to nothing, and Bi's in Bi₂Se₃ by over half."], "caution": "The crystal's structure or ground state is in some doubt; see the notes after the results.", "values": {"sites": {"Sn": {"Vzz_1e21_V_per_m2": -14.2, "asymmetry": 0.0}, "S": {"Vzz_1e21_V_per_m2": -2.38, "asymmetry": 0.0, "Vzz_axis": "along c", "isotope": "33S", "quadrupole_coupling_size_MHz": 4.0, "highest_NQR_line_MHz": 2.0}}}, "structure": {"cell": {"a": 3.754, "c": 4.534}, "sites": [["Sn", "1a", 0, 0, 0], ["S", "1b", "1/3", "2/3", 0.3229]], "relaxed_in": "r²SCAN+rVV10", "starting_structure": "a calculated one from the Alexandria database"}, "ground_state": {"method": "r²SCAN+rVV10", "program": "dft", "energy_above_hull_meV_per_atom": 112, "magnetic_order": "none"}, "notes_on_the_results": {"notes": ["By Löwdin's projections, S's p orbital along the axis of Vzz holds 1.58 electrons, and the two across it 1.48 each on average. These counts move charge from anions to cations, so they compare only between sites with like neighbours, and to about 0.03 electron. In our tests an imbalance of under 0.2 electron followed the gradient poorly.", "The remaining notes are on the crystal's structure and ground state.", "The crystal lies 112 meV per atom above another structure of this formula, a measured one (COD 8104281) in space group Pnma.", "In r²SCAN+rVV10, a gap as narrow as this crystal's is often half the real one, or less."]}, "run_times": {"this_property": ["r²SCAN+rVV10 single point with electric field gradients (2 atoms, 800 k-points): 7 s on 4 vCPUs (Intel Xeon).", "r²SCAN+rVV10 single point (2 atoms, 800 k-points): 7 s on 4 vCPUs (Intel Xeon).", "Together these used 56 vCPU-seconds."]}}